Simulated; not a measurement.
{"film": "amorphous Ga–Zn oxide (Ga:Zn = 1:5)", "defect": "an added O₂ molecule", "series": "O₂ molecules in amorphous Ga–Zn oxide (Ga:Zn = 1:5), from site to site", "method": "Plane-wave PAW DFT in our DFT code, at the one k-point (¼, ¼, ¼) and at the film's own fixed lattice. r²SCAN found the structures, with the middle of a smooth cutoff at 330 eV in the searches and then at 540 eV. HSE06, DD-PBE0 and HISS are single points at those structures, at 510 eV. DD-PBE0 has 1/ε∞ = 0.288 of exact exchange, by the film's calculated ε∞, and HISS is a double range-separated hybrid. An even number of electrons was relaxed without spin, and then tested for a lower magnetic state in r²SCAN, but not in the hybrids. \"HSE06, relaxed\" is no single point, but has each structure converged again in HSE06. At each charge DFT relaxed starting structures about the site. Where a first round of those gave a form of the wanted sort, with an even number of electrons, a learned potential proposed more. The lowest form of that sort was taken, which needn't be the lowest in the cell. Where hops were searched, it then settled, step by step, into any lower minimum that it reaches with its charge kept, either over less than 0.2 eV or, if that minimum is no hop away, by a way no higher than its lowest hop. The film wasn't annealed about it. The two added O stay bonded: as a molecule at 0, a superoxide at −1 and a peroxide at −2. Unlike other even forms, the molecule was relaxed with spin, as a triplet, and has to keep at least 1.4 of its spin of 2 on its own atoms. Two separate added O may lie lower, and so may the charge −4, as two oxide ions. The first starts lay within about 3.5 Å of the chosen O, and were followed wherever they relaxed to. No dispersion correction was added, which would lower a molecule's energy in the film. Its turning and rattling are treated as harmonic vibrations, which is crude in a wide void. A formation energy has the Fermi level at the same method's conduction edge, counts O from ½O₂ at rest, and has Kumagai and Oba's correction for a charge's images. A level (q/q′) is the Fermi level at which those charges' lowest forms tie. Unless they say otherwise, levels are counted from the same method's conduction edge in the perfect cell, with its atoms at rest, so a positive one is in the band. The valence edge is that cell's highest filled level, and a level under it means that the holes would rather be in the band. Two charges' forms may lie at different places, and what is calculated from both then includes the energy of that move. The edges are from a 2×2×2 mesh through Γ. Electrons that spread over more than a quarter of the atoms are the band's, and give no value. Atoms' charges and spins, lengths and harmonic wavenumbers are r²SCAN's, the last with all but the defect's own atoms held. A free energy adds the ideal gases, those atoms' modes and an O₂'s spin states, less the chosen O's three modes for each O of the film that those atoms include or replace, and no other change in the film's vibrations or edges. To see whether the glass itself had relaxed, each of r²SCAN's forms was undone and relaxed, which can miss a gain. A form one hop away wasn't, and may include one. It's the end of a hop that was recorded, and others may end lower. In, Ga and Zn count as bonded to O, F or N within 2.65, 2.35 and 2.5 Å, and to Cl within 0.35 more. Two anions are bonded within 2.1 Å, or 2.3 with Cl. A metal's count of O leaves out an added O₂. Its bond to O is broken or made if it passes that length by 0.15 Å on both sides. Coordinates are in Å from the middle of the defect's anions, or from the O that has most of a lone hole, as are a form's distances to the chosen site and to other forms. The film's change leaves out any atom that is added or taken out, with its bonds.", "film's_making": "The film is modelled by 7 cubic, periodic and stoichiometric cells of 150 atoms, with no surface and no hydrogen of their own. A learned potential cooled each from a melt, at 30 K/ps from 1,900 to 700 K, at no pressure. Most compositions were cooled more slowly, but those like this one then tend to crystallise. 1 more of this film's cells was dropped for beginning to crystallise. r²SCAN relaxed the cells to zero pressure, though a cube keeps a shear stress of about 1 GPa, and aged them: it put a vacancy (neutral, and +2) or a proton at each O, or a hydride beside each metal atom, relaxed, undid that and relaxed again, and kept any form that was over 0.04 eV lower with no O–O or metal–metal bond. A wider search can still find lower ones. A sputtered or ALD film isn't made so, and its structure may differ.", "known_errors": "At 30 sites of ten such defects in three compositions, r²SCAN's search was repeated with up to twice the starts and other random shakes. Of their 55 forms, 51 kept their energy within 0.05 eV. The other four differed by 0.3 to 0.5 eV (20 to 35% of r²SCAN's mean gap), two each way, so a search can miss a lower form. In cells four times as large, relaxed again in r²SCAN at the lower cutoff and with no new search, 55 formation energies moved by 0.13 eV, and 39 levels by 0.12 (root mean squares; both about 9% of that gap). Those of charged added O, of two holes and of two trapped electrons moved by up to 0.5. At the same structures, 16 r²SCAN levels differed in VASP by 0.04 eV, and 47 formation energies by 0.08 (root mean squares; 3 and 6% of that gap). From each method's conduction edge, 27 two-electron levels of added O, and of N, F or Cl in an O's place, lay on average 0.60 eV higher in r²SCAN than in the RPA with G₀W₀'s edge, and 0.42 higher in HSE06 (20 and 14% of G₀W₀'s gap). DD-PBE0's and HISS's differed from the RPA's by 2 and 4% of it (root mean squares).", "lab_check": "No energy or level of this defect in an amorphous film was compared with a measurement, so those and their trends with composition are unchecked. We found no sound measured energy of a peroxide of In, Ga or Zn. In crystals, the enthalpies of making Li₂O₂, SrO₂ and BaO₂ from their metals' oxides and O₂ were compared with measured ones, at 298 K and with r²SCAN's harmonic modes. HSE06's were too high by 0.29 eV for each added O (a root mean square; 49% of their size), which misses our bar of 0.2 eV, DD-PBE0's by 49%, HISS's by 41% and r²SCAN's by 27%. HSE06's changes between metals were off by 17% of the measured changes, within our bar of 50%. HSE06's gap of amorphous InGaZnO₄ is 21% under measured ones, and DD-PBE0's and HISS's are 8 to 9% over.", "cell": {"atoms": "Ga12 Zn60 O78", "side_Å": 12.29, "film's_density_g/cm³": 5.27}, "site": "cell 7, site 133, an O that was chosen beside its cell's widest void", "cell's_gap_eV": {"r²SCAN": 1.29, "HSE06": 2.47, "DD-PBE0": 3.54, "HISS": 3.37, "HSE06, relaxed": 2.52}, "calculated_static_permittivity_in_the_correction": 11.1, "charges": [{"charge": "0", "starting_structures": "28, of which 3 shared their charge with a band, or had another spin on the molecule", "it_is": "a triplet O₂ molecule", "bonds": ["O–O at 1.216 Å"], "its_anions": [{"atom": "O", "its_metals_(and_how_many_O_each_has)": "Zn at 2.29 Å (4 O)", "Bader_charge_e": -0.07, "spin": 0.89}, {"atom": "O", "its_metals_(and_how_many_O_each_has)": "Zn at 2.44 Å (4 O)", "Bader_charge_e": -0.11, "spin": 0.85}], "from_the_chosen_site_Å": 2.41, "film's_change": {"furthest_move": "O by 0.26 Å", "bonds_made": "1 Zn–O"}, "atoms_within_3.5_Å_xyz": "O 0.49 0.27 -0.25; O -0.49 -0.27 0.25; O 2.09 -1.37 0.61; Zn 0.18 1.44 -2.19; Zn -0.96 0.90 2.34; O 0.05 -0.54 -2.77; O -0.44 2.50 1.23; O 0.76 0.15 2.86; Ga 2.29 -0.11 1.97; O -1.98 -2.25 -0.53; Zn 1.34 2.68 0.54; Ga -1.30 -1.68 -2.22; O -1.74 1.88 -1.77; O 1.64 2.31 -1.32; O -2.51 -0.10 1.99; Ga -3.06 -1.22 0.65; Zn -1.86 2.81 -0.06", "its_own_atoms'_wavenumbers_cm⁻¹": [1483, 254, 195, 177, 163, 104], "formation_energy_eV": {"r²SCAN": 0.8, "HSE06": 1.34, "DD-PBE0": 1.32, "HISS": 1.29}, "to_add_for_a_free_energy_eV": {"against": "0.2 bar of O₂", "100 °C": 0.65, "250 °C": 0.89}}, {"charge": "−1", "starting_structures": "14, of which 1 shared their charge with a band, or had another spin on the molecule", "it_is": "a superoxide ion", "bonds": ["O–O at 1.330 Å"], "its_anions": [{"atom": "O", "its_metals_(and_how_many_O_each_has)": "Ga at 2.17 Å (4 O), Zn at 2.27 Å (4 O)", "Bader_charge_e": -0.44, "spin": 0.42}, {"atom": "O", "its_metals_(and_how_many_O_each_has)": "Ga at 2.09 Å (4 O), Zn at 2.22 Å (4 O)", "Bader_charge_e": -0.42, "spin": 0.4}], "from_the_chosen_site_Å": 3.13, "film's_change": {"furthest_move": "O by 0.53 Å", "move_over_0.5_Å": "1 O", "bonds_broken": "1 Zn–O", "bonds_made": "1 Zn–O"}, "atoms_within_3.5_Å_xyz": "O -0.48 0.20 0.41; O 0.48 -0.20 -0.41; Ga -0.34 -1.52 -1.82; Zn 1.04 1.38 -1.86; Ga -2.15 -1.07 0.95; O -1.23 -2.28 -0.23; Zn -0.18 0.98 2.52; O -0.88 2.07 -1.56; O 0.94 -0.50 -2.83; O -1.74 -0.08 2.47; Zn -2.47 0.91 -1.57; Zn -1.02 2.90 0.20; O 0.41 2.65 1.53; O 2.84 -1.18 0.90; O -1.70 -0.54 -2.69; O -3.33 0.02 -0.06; O 1.50 0.26 3.15", "its_own_atoms'_wavenumbers_cm⁻¹": [1114, 456, 303, 301, 260, 148], "highest_filled_Kohn–Sham_level,_where_it's_over_the_valence_edge_and_lies_at_the_defect,_from_the_conduction_edge_eV": {"HSE06, relaxed": -2.14}, "formation_energy_eV": {"r²SCAN": 0.21, "HSE06": 0.48, "DD-PBE0": 0.01, "HISS": -0.01, "HSE06, relaxed": 0.43}, "of_which_the_images'_correction_in_r²SCAN_eV": 0.1, "to_add_for_a_free_energy_eV": {"against": "0.2 bar of O₂", "100 °C": 0.72}}, {"charge": "−2", "starting_structures": "40", "it_is": "a peroxide ion", "bonds": ["O–O at 1.458 Å"], "its_anions": [{"atom": "O", "its_metals_(and_how_many_O_each_has)": "Zn at 1.99 Å (3 O), Ga at 2.01 Å (4 O), Zn at 2.43 Å (4 O)", "Bader_charge_e": -0.7}, {"atom": "O", "its_metals_(and_how_many_O_each_has)": "Ga at 1.90 Å (3 O), Ga at 2.03 Å (4 O)", "Bader_charge_e": -0.74}], "from_the_chosen_site_Å": 3.58, "film's_change": {"furthest_move": "O by 1.56 Å", "move_over_0.5_Å": "6 O and 3 Zn", "bonds_broken": "1 Ga–O and 4 Zn–O", "bonds_made": "6 Zn–O"}, "its_own_atoms'_wavenumbers_cm⁻¹": [906, 613, 483, 397, 322, 221], "formation_energy_eV": {"r²SCAN": -0.32, "HSE06": -0.22, "DD-PBE0": -1.11, "HISS": -1.06, "HSE06, relaxed": -0.26}, "of_which_the_images'_correction_in_r²SCAN_eV": 0.39, "to_add_for_a_free_energy_eV": {"against": "0.2 bar of O₂"}}], "between_the_charges'_forms_in_r²SCAN_Å": {"0 and −1": 0.9, "0 and −2": 5.8, "−1 and −2": 6.4}, "levels_from_the_conduction_edge_eV": {"(0/−2)": {"r²SCAN": -0.56, "HSE06": -0.78, "DD-PBE0": -1.22, "HISS": -1.17}, "(0/−1)": {"r²SCAN": -0.59, "HSE06": -0.86, "DD-PBE0": -1.31, "HISS": -1.29}, "(−1/−2)": {"r²SCAN": -0.53, "HSE06": -0.7, "DD-PBE0": -1.12, "HISS": -1.05, "HSE06, relaxed": -0.69}}, "correlation_energy_U,_the_second_electron's_level_less_the_first's_eV": {"r²SCAN": 0.06, "HSE06": 0.16, "DD-PBE0": 0.19, "HISS": 0.24}, "stablest_of_these_charges_at_the_conduction_edge,_before_any_hop": {"r²SCAN": "−2", "HSE06": "−2", "DD-PBE0": "−2", "HISS": "−2"}, "those_methods_agree_on_it": true, "notes": ["At charge 0, relaxing in HSE06 led to another structure, with a move of 1.0 Å, so that has no value.", "At charge −2, the film doesn't go back once the defect is undone, but in r²SCAN stays 0.26 eV over where it began."], "note_on_the_runs": "A run of rough relaxations has up to four, with the time of all and the steps of the longest.", "run_times": ["rough r²SCAN relaxations of a search, in our DFT code, 7 runs (152 atoms): 497 to 992 s each on 8 vCPUs (AMD EPYC).", "rough r²SCAN relaxations of a search, in our DFT code, 29 runs (150 to 152 atoms): 67 to 1,222 s each on 4 vCPUs (AMD EPYC, Intel Xeon).", "relaxations with a learned potential, and not DFT, 2 runs (152 atoms): 6 s each on one shared H100.", "r²SCAN relaxation and single point, in our DFT code (152 atoms): 536 s on 16 vCPUs (Intel Xeon).", "single points in HSE06, DD-PBE0, HISS, with the search for lower states, in our DFT code, 3 runs (152 atoms): 37 to 175 s each on one H100.", "HSE06 relaxation and single point, in our DFT code, 3 runs (152 atoms): 29 to 91 s each on one H100.", "r²SCAN force constants by finite differences, in our DFT code, 4 runs (150 to 152 atoms): 199 to 747 s each on 8 vCPUs (AMD EPYC).", "r²SCAN relaxation and single point, in our DFT code, 3 runs (150 to 152 atoms): 352 to 480 s each on 8 vCPUs (AMD EPYC, Intel Xeon).", "the molecule O₂ in each method, in our DFT code (2 atoms): 270 s on 8 vCPUs (AMD EPYC).", "rough r²SCAN relaxations of a search, in our DFT code (150 atoms): 8 s on one H200.", "r²SCAN relaxation and single point, in our DFT code (150 atoms): 10 s on one H200.", "single points in HSE06, DD-PBE0, HISS, with the search for lower states, in our DFT code (150 atoms): 32 s on one H200.", "HSE06 relaxation and single point, in our DFT code (150 atoms): 17 s on one H200.", "single points in r²SCAN, HSE06, DD-PBE0, HISS, with the search for lower states, in our DFT code (150 atoms): 103 s on one H200.", "single points in HSE06, with the search for lower states, in our DFT code (150 atoms): 28 s on one H200."]}